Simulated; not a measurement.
{"formula": "ScNi3", "space_group": "Pm-3m", "property": "magnetocrystalline anisotropy and orbital moments", "method": {"name": "r²SCAN with spin–orbit coupling, by second variation with a local stand-in for r²SCAN's exchange–correlation kernel in the spins' response", "program": "dft", "known_error": "We haven't tested its orbital moments against measurements."}, "notes": ["Orbital moments are means over a site's atoms, within atomic spheres, in second variation, and positive where parallel to the atom's spin.", "The finest k-mesh has 686 points, with 41 empty bands and a smearing of 0.1 eV."], "caution": "The crystal's structure or ground state is in some doubt; see the notes after the results.", "structure": {"cell": {"a": 3.673}, "sites": [["Sc", "1a", 0, 0, 0], ["Ni", "3c", 0, 0.5, 0.5]], "relaxed_in": "r²SCAN", "starting_structure": "a calculated one from the Materials Project"}, "values": {"anisotropy_constant_MJ_per_m3": null, "spin_magnetisation_T": 0.15, "orbital_moments_μB": {"spins along a": {"Ni": 0.019}}}, "ground_state": {"method": "r²SCAN", "program": "dft", "energy_above_hull_meV_per_atom": 38, "magnetic_order": "ferromagnetic"}, "notes_on_the_results": {"notes": ["Spin–orbit coupling is added to the collinear state by second variation. In r²SCAN the spin moments within atomic spheres are Sc −0.09, Ni 0.31 μB.", "The crystal and its order are cubic, so to second order in the coupling no direction is favoured. The fourth-order constant that is left isn't calculated. In a metal it is usually some hundredths of a MJ/m³, but can be much more where an atom has a large orbital moment.", "The remaining notes are on the crystal's structure and ground state.", "The crystal lies 38 meV per atom above another structure of this formula, one built by analogy with a form of YNi₃, in space group R-3m.", "DFT often gives a metal weak moments that the real one lacks, so this one's may not be real."]}, "run_times": {"this_property": ["r²SCAN single point with force-theorem magnetic anisotropy (4 atoms, 686 k-points, spin-polarised): 25 s on 4 vCPUs (Intel Xeon)."]}}